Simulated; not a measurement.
{"formula": "TlAgHfCl6", "space_group": "P-31c", "property": "lattice thermal conductivity", "of": {"temperature_K": 300}, "method": {"name": "harmonic phonons by finite displacements in r²SCAN+rVV10", "program": "Our DFT code for the forces and phonopy 4.13 for the interpolation, with our own scripts for the force constants and sums", "known_error": "In our tests of r²SCAN, 11 of 136 crystals with a measured structure had an imaginary mode, and in 7 crystals whose lowest mode was at 20i to 73i cm⁻¹, VASP's lay within 9 cm⁻¹ of it."}, "notes": ["The vibrations are calculated without spin–orbit coupling, which can shift them with such heavy atoms.", "The remaining notes are on the crystal's structure and ground state.", "r²SCAN+rVV10 puts Cu's and Ag's filled d levels too high, so such a compound's gap is typically 1 to 2 eV too narrow, and can close.", "With spin–orbit coupling a gap in r²SCAN+rVV10 is usually too narrow, so it needn't be nearer the real one than the gap without."], "values": {"conductivity_W_per_m_K": null}, "structure": {"cell": {"a": 6.877, "c": 12.821}, "sites": [["Tl", "2b", 0, 0, 0], ["Ag", "2c", "1/3", "2/3", 0.25], ["Hf", "2d", "2/3", "1/3", 0.25], ["Cl", "12i", 0.0308, 0.3912, 0.6378]], "relaxed_in": "r²SCAN+rVV10", "starting_structure": "a calculated one from the Alexandria database"}, "ground_state": {"method": "r²SCAN+rVV10", "program": "our DFT code", "energy_above_hull_meV_per_atom": 46, "magnetic_order": "none"}, "notes_on_the_results": {"notes": ["No conductivity was calculated, since the Boltzmann equation needs every phonon to be real.", "There are imaginary modes at 4 of the 4 wavevectors that were calculated. The lowest calculated mode is 25i cm⁻¹ at Γ. It has 53% of its kinetic energy on Cl, 21% on Tl, 14% on Ag and 12% on Hf. Cl moves furthest. So the crystal would probably distort at 0 K, unless zero-point motion prevents it. Heat can make such a structure stable, which harmonic phonons can't show."]}, "run_times": {"this_property": ["Our DFT code, r²SCAN+rVV10 single point (18 atoms, 4×4×4 k-mesh): 40 s on 4 vCPUs (Intel Xeon).", "Our DFT code, r²SCAN+rVV10 single point, 47 runs: from 12 s (18 atoms, 4×4×4 k-mesh) to 3.5 min (36 atoms, 32 k-points) on 16 vCPUs, summing to 51 min.", "Our DFT code, r²SCAN DFPT permittivity and Born charges with their ground state (18 atoms, 32 k-points, further k-points of its own for the field's response): 21 s on 16 vCPUs (Intel Xeon).", "phonopy, phonon spectrum and thermal properties from given force constants (18 atoms): 6 s on 4 vCPUs (AMD EPYC).", "phonopy, phonon density of states from given force constants (18 atoms): 3 s on 4 vCPUs (AMD EPYC).", "Together these used 14 vCPU-hours."]}}